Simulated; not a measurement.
{"formula": "Zr2FeGa3", "space_group": "P6_3/mmc", "property": "relaxed structure and formation energy", "method": {"name": "r²SCAN", "program": "dft", "known_error": "On magnetic metals in our tests, it missed measured formation enthalpies by 0.08 eV per atom and volumes by 2% on average. Its competing phases and elements may have used any of our builds. Put on one zero, their energies agreed within 0.13 meV per atom in nine of ten, but about one magnetic run in fifty ended in another state."}, "notes": ["A learned potential took the relaxation's first steps, and DFT finished it. No distortion of lower symmetry was looked for, except any that an order of spins or orbitals brings, so the crystal may be unstable against one.", "The hull is built from a list of measured and predicted phases of these elements, in the same method. Most of those were relaxed by a learned potential and then loosely by DFT, which in a few left the potential's cell as it was.", "In our tests the cohesive energies of 22 transition metals missed by 0.4 eV per atom on average, and a compound carries its elements' errors in proportion.", "The states at the Fermi level are averaged over about 0.1 eV.", "The formation energy is relative to ω-Zr (lower in r²SCAN than its usual form), ferromagnetic bcc Fe and α-Ga.", "Our list of phases has no other structure of this formula, so none was compared.", "r²SCAN puts the magnetic metals Cr, Fe and Co too low in energy beside many of their compounds, so one that has been made can seem unstable, most of all where that element is among its competing phases. In our tests, the formation energies of CoSb, Co₂P, Zr₂Co, HfCo₂, FeGe, FeSi and Cr₃Si lay about 0.1 to 0.2 eV per atom above measured ones, but those of Pt's alloys with Cr or Fe (CrPt₃, FePt, FePt₃ and Fe₃Pt) lay about as far below.", "r²SCAN can give a metal moments that are too large, or that the real one lacks, and can choose the wrong order."], "caution": "Some of these results are doubtful; see the notes after them.", "values": {"formation_energy_eV_per_atom": -0.515, "energy_above_hull_meV_per_atom": 57, "cohesive_energy_eV_per_atom": 4.61, "band_gap_eV": 0.0, "states_at_fermi_level_per_eV_per_atom": 0.5, "unenhanced_sommerfeld_coefficient_mJ_per_K2_per_mol_of_atoms": 1.19, "density_g_per_cm3": 7.52, "volume_Å3_per_atom": 16.48, "magnetic_order": "antiferromagnetic", "kind_of_order_is_decided_in_this_method": true, "net_moment_μB_per_formula_unit": 0.0, "dimensions_of_bonding": 3, "is_polar": false, "nearest_neighbours_Å": {"Fe–Ga": 2.59, "Ga–Ga": 2.59, "Zr–Ga": 2.99}, "neighbours": {"Zr": "9 Ga (3 at 2.99 and 6 at 3.06 Å), 3 Fe at 3.06 Å and 4 Zr (3 at 3.18 and 1 at 3.19 Å)", "Fe": "6 Ga at 2.59 Å and 6 Zr at 3.06 Å [icosahedron]", "Ga": "4 Ga (2 at 2.59 and 2 at 2.63 Å), 2 Fe at 2.59 Å and 6 Zr (2 at 2.99 and 4 at 3.06 Å) [icosahedron]"}, "lowest_mixture_of_other_formulas": [{"formula": "Zr2Ga3", "space_group": "Fdd2", "share_of_atoms": 0.667, "formation_energy_eV_per_atom": -0.686, "structure_is_from": "the Materials Project"}, {"formula": "Fe5Ga", "space_group": "C2/m", "share_of_atoms": 0.2, "formation_energy_eV_per_atom": -0.09, "structure_is_by_analogy": true}, {"formula": "ZrGa", "space_group": "I4_1/amd", "share_of_atoms": 0.133, "formation_energy_eV_per_atom": -0.724, "structure_is_from": "the Materials Project"}], "energy_above_that_mixture_meV_per_atom": 57}, "structure": {"cell": {"a": 5.222, "c": 8.373}, "sites": [["Zr", "4f", "1/3", "2/3", 0.0595], ["Fe", "2a", 0, 0, 0], ["Ga", "6h", 0.8318, 0.6636, 0.25]], "relaxed_in": "r²SCAN", "before_relaxation": {"source": "a calculated one from the Alexandria database", "space_group": "P6_3/mmc", "cell": {"a": 5.239, "c": 8.265}, "sites": [["Zr", "4f", "1/3", "2/3", 0.0575], ["Fe", "2a", 0, 0, 0], ["Ga", "6h", 0.8338, 0.6676, 0.25]]}}, "notes_on_the_results": {"notes": ["A non-collinear magnetic order, of which none was calculated, is likely to be lower.", "In its magnetic order, a distortion strains the crystal by up to 0.3%, which is averaged out in the structure that is given."]}, "run_times": {"relaxation_and_ground_state": ["The learned potential PET-OMat, first guess at the structure, which DFT may not use (12 atoms): 8 s on 4 vCPUs (AMD EPYC).", "r²SCAN single point, 5 runs (12 atoms): from 9 s (320 k-points, light settings) to 45 s (384 k-points, spin-polarised, light settings) on 4 vCPUs (AMD EPYC), summing to 2.1 min.", "r²SCAN single point, 9 runs (spin-polarised): from 10 s (12 atoms, 320 k-points, light settings) to 36 s (24 atoms, 256 k-points, light settings) on 16 vCPUs (AMD EPYC), summing to 3.1 min.", "r²SCAN relaxation, 2 runs (spin-polarised): 29 s (24 atoms, 90 k-points, 5 steps) and 36 s (12 atoms, 245 k-points, 8 steps) on 16 vCPUs (AMD EPYC).", "r²SCAN single point with band energies (24 atoms, 224 k-points, bands at 135 k-points, spin-polarised): 78 s on 16 vCPUs (AMD EPYC).", "Together these used 97 vCPU-minutes."]}}